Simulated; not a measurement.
{"formula": "CuV2S4", "space_group": "Fd-3m", "property": "plasma frequency and Fermi velocity", "method": {"name": "r²SCAN", "program": "The DFT code and BoltzTraP2 26.3.1", "known_error": "In our tests on 28 metals, its plasma frequencies missed the measured ones by 13% in the median and were mostly too high, most of all in the magnets Fe and FeSn, at 1.7 and 2.6 times the measured."}, "notes": ["BoltzTraP2 interpolated the bands from 1330 irreducible k-points. The sums over the Fermi surface are at 300 K, without spin–orbit coupling. The plasma frequency is Drude's, unscreened. All electrons are taken to have one mean free path λ, which isn't calculated. Correlations that make electrons heavier are left out.", "These are the figures of the magnetic order that is given, and can change much with that order.", "The remaining notes are on the crystal's structure and ground state.", "A real form can lie above another if it is made at high pressure or temperature. DFT can also misrank two forms, as r²SCAN puts rutile above anatase, and hcp Co above bcc.", "Without a U, r²SCAN can turn an insulating sulfide or selenide with moments into a metal, as r²SCAN did GaV₄S₈ in our tests, though most such metals had no gap in HSE06 either.", "r²SCAN can give a metal moments that are too large, or that the real one lacks, and can choose the wrong order."], "caution": "The crystal's structure or ground state is in some doubt; see the notes after the results.", "values": {"plasma_frequency_eV": 1.15, "rms_fermi_velocity_1e5_m_per_s": 1.33, "resistivity_times_mean_free_path_1e-16_ohm_m2": 53.3, "spin_polarisation_of_current_percent": 99}, "structure": {"origin_choice": 2, "cell": {"a": 9.857}, "sites": [["Cu", "8a", 0.125, 0.125, 0.125], ["V", "16d", 0.5, 0.5, 0.5], ["S", "32e", 0.2557, 0.2557, 0.2557]], "relaxed_in": "r²SCAN", "starting_structure": "a calculated one from the Materials Project"}, "ground_state": {"method": "r²SCAN", "program": "dft", "energy_above_hull_meV_per_atom": 20, "magnetic_order": "ferromagnetic"}, "notes_on_the_results": {"notes": ["The mean plasma frequency is 1.15 eV for the majority spin and 0.09 eV for the minority spin, which add in squares. In these sums the two spins have 0.49 and 0.00 states per eV and atom. With one relaxation time, the current's spin polarisation is 99%, in favour of the majority spin.", "The remaining notes are on the crystal's structure and ground state.", "Another structure of this formula, one from the Materials Project in space group F-43m, lies 7 meV per atom below the crystal.", "The V ions lie on a symmetry axis and, by a rough count from the net moment, may have their d level partly filled, and no run started from a Jahn–Teller distortion that alternates from ion to ion. So r²SCAN could have missed a gap that needs such a distortion, or an order of the orbitals or charges."]}, "run_times": {"this_property": ["r²SCAN single point with band energies, 14 runs (14 atoms, 7×7×7 k-mesh, spin-polarised): from 15 s (bands at 20 k-points) to 50 s (bands at 444 k-points) on 16 vCPUs (AMD EPYC), summing to 8.7 min.", "BoltzTraP2, band interpolation and Boltzmann transport, 6 runs (14 atoms): from 4 s (17 bands, 20 irreducible k-points) to 30 s (17 bands, 1,330 irreducible k-points) on 4 vCPUs (AMD EPYC), summing to 59 s.", "Together these used 2.4 vCPU-hours."]}}